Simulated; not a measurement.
{"formula": "Mg2Sn", "space_group": "Fm-3m", "property": "point defect", "of": {"defect": "C on Sn's site"}, "method": {"name": "HSE06 supercell at one k-point, with the atoms held where r²SCAN left them after a search in PBEsol, and corrected for its size", "program": "VASP 6.6.1, with our DFT code for the band gap and the permittivities, and pydefect 0.10.1 for the correction"}, "notes": ["VASP then ran HSE06 on one of the defect's structures and on the perfect cell, with the atoms held. Those are the states that were stable in r²SCAN or might become so, and the hybrid hasn't tested any other charge. The valence-band top is the perfect cell's highest level, moved by r²SCAN's step from its k-point to the true top, and the gap of 0.2 eV is HSE06's by our DFT code.", "An electron that might trap itself beside it wasn't sought. Only the nearest neighbours are listed, so longer bonds may be left out.", "The values leave out spin–orbit coupling.", "The remaining notes are on the crystal's structure and ground state.", "With spin–orbit coupling a gap in r²SCAN is usually too narrow, so it needn't be nearer the real one than the gap without."], "caution": "The crystal's structure or ground state is in some doubt; see the notes after the results.", "structure": {"cell": {"a": 6.76}, "sites": [["Mg", "8c", 0.25, 0.25, 0.25], ["Sn", "4a", 0, 0, 0]], "relaxed_in": "r²SCAN", "starting_structure": "a measured one from the Crystallography Open Database"}, "values": {"host_band_gap_eV": 0.2, "stable_charges": [0], "transition_levels": []}, "ground_state": {"method": "r²SCAN", "program": "our DFT code", "energy_above_hull_meV_per_atom": 0, "magnetic_order": "none"}, "notes_on_the_results": {"notes": ["Charges from +2 to −2 were calculated, in a supercell of 48 atoms whose images lie 11.7 Å apart. There, at one mean-value k-point, away from Γ, VASP relaxed 14 defect structures with PBEsol, and then, with r²SCAN, the best at each charge that the defect held. A relaxation stops, often at its first step in the second functional, once it is predicted to gain under 4 meV more in the first or 8 meV in the second, and that gain is counted. One that runs out of steps may have up to 50 meV left. The size correction (after Kumagai and Oba) uses a static permittivity of 22.", "The defect is neutral at every Fermi level, with no level found in the gap. No positive state was found to be stable in the gap. No negative state was found to be stable in the gap.", "Counting from the valence-band top, the study from r²SCAN's energies, in the same gap, has no level in the gap.", "At a charge of 0, it has 8 Mg at 2.57 to 2.64 Å, where Sn had 8 Mg at 2.93 Å.", "The remaining notes are on the crystal's structure and ground state.", "In r²SCAN, a gap as narrow as this crystal's is often half the real one, or less."], "on_the_method": {"known_error": "This sort of defect wasn't checked systematically, but donors' levels deeper than 0.1 eV were 0.3 eV from measured ones on average, and anion vacancies' 0.5 eV."}}, "run_times": {"this_property": ["Our DFT code, r²SCAN single point (3 atoms, 5×5×5 k-mesh): 3 s on 4 vCPUs (Intel Xeon 6975P-C).", "Our DFT code, HSE06 single point with band energies (3 atoms, 6×6×6 k-mesh, bands at 2 k-points): 15 s on 16 vCPUs (Intel Xeon).", "Our DFT code, r²SCAN single point with band energies (3 atoms, 6×6×6 k-mesh, bands at 4 k-points): 3 s on 4 vCPUs (AMD EPYC).", "Our DFT code, r²SCAN DFPT Γ-point phonons, permittivity and Born charges with their ground state (3 atoms, 6×6×6 k-mesh, 9×9×9 k-mesh for the density and further k-points of its own for the field's response): 38 s on 4 vCPUs (AMD EPYC).", "pydefect, finite-size charge corrections, 11 runs: 2 to 3 s each on 4 vCPUs (AMD EPYC), summing to 25 s.", "Its runs, timed or not, include those on the perfect crystal, and the semilocal search for the defect's structures."]}}